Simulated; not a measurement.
{"formula": "Cs2AgZnF6", "space_group": "I4/mmm", "property": "relaxed structure and formation energy", "method": {"name": "r²SCAN", "program": "dft", "known_error": "On oxides and halides in our tests, it missed measured formation enthalpies by 0.07 eV per atom and volumes by 1% on average. Its competing phases and elements may have used any of our builds. Put on one zero, their energies agreed within 0.13 meV per atom in nine of ten, but about one magnetic run in fifty ended in another state."}, "notes": ["A learned potential took the relaxation's first steps, and DFT finished it. No distortion of lower symmetry was looked for, except any that an order of spins or orbitals brings, so the crystal may be unstable against one.", "The hull is built from a list of measured and predicted phases of these elements, in the same method. Most of those were relaxed by a learned potential and then loosely by DFT, which in a few left the potential's cell as it was.", "In our tests the cohesive energies of 22 transition metals missed by 0.4 eV per atom on average, and a compound carries its elements' errors in proportion.", "A label such as F1 counts that element's sites, in the structure's order.", "The formation energy is relative to bcc Cs, fcc Ag, hcp Zn and F₂ molecules.", "Our list of phases has no other structure of this formula, so none was compared.", "Without a U, r²SCAN can turn an insulating oxide or halide with moments into a metal.", "r²SCAN can give a metal moments that are too large, or that the real one lacks, and can choose the wrong order."], "caution": "Some of these results are doubtful; see the notes after them.", "structure": {"cell": {"a": 6.201, "c": 8.512}, "sites": [["Cs", "4d", 0, 0.5, 0.25], ["Ag", "2a", 0, 0, 0], ["Zn", "2b", 0, 0, 0.5], ["F", "4e", 0, 0, 0.2464], ["F", "8h", 0.2719, 0.2719, 0]], "relaxed_in": "r²SCAN", "before_relaxation": {"source": "a calculated one from the Alexandria database", "space_group": "Fm-3m", "cell": {"a": 8.806}, "sites": [["Cs", "8c", 0.25, 0.25, 0.25], ["Ag", "4a", 0, 0, 0], ["Zn", "4b", 0.5, 0.5, 0.5], ["F", "24e", 0.2651, 0, 0]]}}, "values": {"formation_energy_eV_per_atom": -2.408, "energy_above_hull_meV_per_atom": 31, "cohesive_energy_eV_per_atom": 3.51, "band_gap_eV": 0.0, "states_at_fermi_level_per_eV_per_atom": 0.11, "unenhanced_sommerfeld_coefficient_mJ_per_K2_per_mol_of_atoms": 0.26, "density_g_per_cm3": 5.61, "volume_Å3_per_atom": 16.36, "magnetic_order": "antiferromagnetic", "kind_of_order_is_decided_in_this_method": true, "net_moment_μB_per_formula_unit": 0.0, "dimensions_of_bonding": 3, "is_polar": false, "nearest_neighbours_Å": {"Zn–F": 2.0, "Ag–F": 2.1, "Cs–F": 3.06}, "neighbours": {"Cs": "12 F (8 at 3.06 and 4 at 3.10 Å) [CsF₁₂ cuboctahedron]", "Ag": "6 F (2 at 2.10 and 4 at 2.38 Å, the nearest two 180° apart) [AgF₆ octahedron, uneven bonds]", "Zn": "6 F (4 at 2.00 and 2 at 2.16 Å) [ZnF₆ octahedron]", "F1": "1 Ag at 2.10 Å, 1 Zn at 2.16 Å (Ag–F–Zn 180°) and 4 Cs at 3.10 Å", "F2": "1 Zn at 2.00 Å, 1 Ag at 2.38 Å (Zn–F–Ag 180°) and 4 Cs at 3.06 Å"}, "shortest_distances_of_other_pairs_Å": {"Cs–Ag": 3.76, "Cs–Zn": 3.76}, "lowest_mixture_of_other_formulas": [{"formula": "CsAgF3", "space_group": "I4/mcm", "share_of_atoms": 0.5, "formation_energy_eV_per_atom": -2.085, "structure_is_from": "the Materials Project"}, {"formula": "CsZnF3", "space_group": "R-3m", "share_of_atoms": 0.5, "formation_energy_eV_per_atom": -2.793, "structure_is_from": "our own calculations"}], "energy_above_that_mixture_meV_per_atom": 31}, "notes_on_the_results": {"notes": ["The states at the Fermi level are averaged over about 0.1 eV. Its bands overlap so little that this average may be what gives it most of them, so they and the Sommerfeld coefficient are only rough.", "The crystal's relaxation began in space group Fm-3m with 10 atoms in the primitive cell, and didn't keep that symmetry.", "Through its 6 F, Ag shares corners with 6 Zn. Through its 6 F, Zn shares corners with 6 Ag. That count leaves out Cs.", "Against the structure on which the magnetic orders were first compared, the lowest one's relaxation strains the crystal by up to 1.6% and shifts atoms by up to 0.15 Å.", "It has no gap, as the valence and conduction bands overlap, by at least 0.09 eV."]}, "run_times": {"relaxation_and_ground_state": ["The learned potential PET-MAD, first guess at the structure, which DFT may not use (10 atoms): 12 s on 4 vCPUs (Intel Xeon).", "r²SCAN single point, 11 runs: from 6 s (10 atoms, 6×6×6 k-mesh, light settings) to 20 s (20 atoms, 108 k-points, spin-polarised, light settings) on 4 vCPUs (Intel Xeon), summing to 2.3 min.", "r²SCAN single point, 5 runs (spin-polarised): from 7 s (20 atoms, 256 k-points) to 60 s (40 atoms, 128 k-points) on 16 vCPUs, summing to 2.2 min.", "r²SCAN relaxation, 3 runs (spin-polarised): from 8 s (10 atoms, 6×6×6 k-mesh, 4 steps) to 2.6 min (40 atoms, 128 k-points, 8 steps) on 16 vCPUs, summing to 3.5 min.", "r²SCAN single point with band energies, 3 runs (40 atoms, 128 k-points, spin-polarised): from 66 s (bands at 13 k-points) to 2.7 min (bands at 61 k-points) on 16 vCPUs (Intel Xeon), summing to 5.2 min.", "Together these used 3.1 vCPU-hours."]}}